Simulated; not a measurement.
{"formula": "La4SbAs3", "space_group": "Pmmm", "property": "orbital make-up of the electronic states", "method": {"name": "r²SCAN+rVV10, with Löwdin's projections of the states", "program": "our DFT code", "known_error": "In our tests on 61 crystals, our DFT code and VASP agreed within 0.05 eV on a centre and 1 point on a share nine times in ten, but another choice of orbitals often changes a share by 10 to 60% of itself, and typically moves a centre by 0.1 eV, or by 0.3 for an early metal's d and 0.7 for a metal's p."}, "notes": ["Our DFT code projects the states on free atoms' orbitals, made orthogonal by Löwdin's method, and our own script averages over energy, so counts and shares are approximate.", "A shell's centre is the mean energy of the middle 80% of its filled states, over all its element's atoms, and its marks are the means around their 10% and 90% points. Its count includes its share of the bonds, so a formally empty shell has one too.", "Energies are from the Fermi level, and states are counted down to −12 eV, or −17 for La 5d, Sb 5s, Sb 5p, As 4s and As 4p. A shell may have gaps between its marks, so its centre is a mean and needn't be a level. Weight in a distant band can pull a mark far out, and the centre too.", "Densities of states are of both spins, and are converged to about 5%, except beside narrow peaks and in dips. Those at the Fermi level are averaged over about 0.1 eV, so beside a steep edge they take in its tail.", "The rest of the states lies in shells that aren't named, such as most elements' outer s, or in no orbital, as between the atoms. Most metals' empty p shells aren't projected on, so their neighbours' counts and shares take in part of that weight.", "The d shell of La is wide enough to take in part of the neighbours' states, so its weight in the filled states and at the Fermi level can be too high.", "The f shell of La is empty in the free atom, so its count is mixed in from other states, and its weight in the filled states and at the Fermi level depends much on the projection.", "These states are calculated without spin–orbit coupling, which would split Sb 5p."], "caution": "The crystal's structure or ground state is in some doubt; see the notes after the results.", "structure": {"cell": {"a": 4.42, "b": 6.279, "c": 8.875}, "sites": [["La", "1a", 0, 0, 0], ["La", "1c", 0, 0, 0.5], ["La", "2t", 0.5, 0.5, 0.262], ["Sb", "1e", 0, 0.5, 0], ["As", "1g", 0, 0.5, 0.5], ["As", "2s", 0.5, 0, 0.2522]], "relaxed_in": "r²SCAN+rVV10", "starting_structure": "a calculated one from the Alexandria database"}, "values": {"filled_shells": {"La 5d": {"electrons_per_atom": 1.9, "centre_eV": null, "lower_mark_eV": null, "upper_mark_eV": -0.9}, "La 4f": {"electrons_per_atom": 0.2, "centre_eV": -1.17, "lower_mark_eV": -4.0, "upper_mark_eV": -0.4}, "Sb 5s": {"electrons_per_atom": 1.5, "centre_eV": -8.35, "lower_mark_eV": -8.8, "upper_mark_eV": -7.9}, "Sb 5p": {"electrons_per_atom": 3.8, "centre_eV": -1.56, "lower_mark_eV": -3.7, "upper_mark_eV": -0.7}, "As 4s": {"electrons_per_atom": 1.6, "centre_eV": -9.61, "lower_mark_eV": -10.0, "upper_mark_eV": -9.3}, "As 4p": {"electrons_per_atom": 4.0, "centre_eV": -1.64, "lower_mark_eV": -3.1, "upper_mark_eV": -0.8}}, "states_at_the_fermi_level_per_eV_per_atom": 0.037, "mean_states_per_eV_per_atom_in_ranges_from_the_fermi_level": {"−1.5 to 0 eV": 0.92, "−0.3 to 0 eV": 0.074, "0 to 0.3 eV": 0.041, "0 to 1.5 eV": 0.23}, "shares_at_the_fermi_level_percent": {"La 5d": 36, "As 4p": 32, "Sb 5p": 18, "La 4f": 12, "the rest": 2}, "states_at_the_fermi_level_per_eV_per_atom_of_its_element": {"La 5d": 0.027, "La 4f": 0.009, "Sb 5s": 0.0, "Sb 5p": 0.054, "As 4s": 0.0, "As 4p": 0.031}}, "ground_state": {"method": "r²SCAN+rVV10", "program": "our DFT code", "energy_above_hull_meV_per_atom": 25, "magnetic_order": "none"}, "notes_on_the_results": {"notes": ["Part of La 5d lies far down, among the s bands, which pull its lower mark down to −8.1 eV, and can pull its centre too, which comes out at −2.16 eV, so neither is given as a value.", "Within 1.5 eV of the Fermi level the density of states, per eV and atom and averaged over about 0.1 eV, is highest (2.60) at the lower end of that range. Within 1.5 eV of the Fermi level it is lowest (0.020) at +0.05 eV.", "The remaining notes are on the crystal's structure and ground state.", "The ground state's bands, in r²SCAN+rVV10, touch or overlap only slightly, and that functional can close a real gap."]}, "run_times": {"this_property": ["Our DFT code, r²SCAN+rVV10 single point with density of states (8 atoms, 192 k-points, 1,320-point k-mesh for the density of states): 30 s on 16 vCPUs (AMD EPYC)."]}}